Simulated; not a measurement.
{"material": "amorphous Si₆₇Al₂₁Zr₁₂ oxynitride with 64% N", "family": "silicate glasses and oxynitrides", "design": {"base": "Si", "second": "Zr", "second_percent": 12, "third": "Al", "third_percent": 21, "fourth": null, "fourth_percent": 0, "nitrogen": 64}, "nominal_atomic_percent": {"Al": 8.62, "N": 37.72, "O": 21.22, "Si": 27.51, "Zr": 4.93}, "method": "One cell of this glass, which learned potentials quenched from the melt and DFT then relaxed. One cell's values scatter about the glass's. Springs kept the hot anions from pairing. So fast a quench leaves more disorder than a real glass has, and the composition may really crystallise or unmix. VASP then calculated the cells in r²SCAN+rVV10 at one k-point, without spin. A cell counts as relaxed if no force is over 0.15 eV/Å. A learned potential proposes how the ions follow a strain or a field, and directions in which it slides are pinned. That can leave one cell's modulus a fifth too high. The moduli are Voigt's averages, an upper bound. Neighbours are counted within 1.32 times the cation's usual distance to its three nearest anions, and their means are over the cations. The mean bond length averages each kind of bond's median. The formation energy is from the elements' crystals and molecules, whose runs had their own cutoff and k-meshes, with no correction. The electrons' responses are plain r²SCAN's. The spectrum is of independent electrons on a finer mesh, with the empty bands raised by HSE06's shift. Tauc's line is fitted where α is 30,000 to 200,000 per cm, and no gap is given where it ends well below the cells' lowest transitions. The index is at 633 nm, from ε∞ in a finite field, with that spectrum's dispersion.", "check_against_measurements": {"summary": "Against measurements on dense films and bulk glasses of oxides and oxynitrides, this method's mean error, and its root-mean-square error in a change, were: density 1% low and 5% (45 cases); Young's modulus 18% low and 21% (29 cases); index 1% high and 3% (34 cases); dielectric constant κ 3% low and 37% (76 cases); Tauc gap 13% low and 23% (31 cases, and 1 with no value). Over amorphous materials of all sorts, they were 1% high and 2% for 50 bond lengths, and 1% high and 13% for 53 coordination numbers. No formation energy or thermal conductivity was compared.", "properties": {"density": {"bar": "met", "least_change_taken_as_resolved": "12%"}, "Young's modulus": {"bar": "missed, with an error in a change of 21% (23% among films), against a bar of 11% and 64% for predicting no change", "least_change_taken_as_resolved": "26%"}, "refractive index": {"bar": "missed, with an error in a change of 4.1% among films, against a bar of 3.5% and 19% for predicting no change", "least_change_taken_as_resolved": "7%"}, "dielectric constant κ": {"bar": "missed, with an error in a change of 37% (45% among films), against a bar of 15% and 90% for predicting no change", "least_change_taken_as_resolved": "45%"}, "Tauc gap": {"bar": "missed, with an error in a change of 23%, against a bar of 9% and 39% for predicting no change", "least_change_taken_as_resolved": "26%"}, "mean bond length": {"bar": "missed, with an error in a change of 2.7% among films, against a bar of 2% and 22% for predicting no change", "least_change_taken_as_resolved": "4%"}, "mean coordination number": {"bar": "missed, with an error in a change of 13% (15% among films), against a bar of 10% and 69% for predicting no change", "least_change_taken_as_resolved": "17%"}}}, "atoms_in_the_cell": {"Al": 9, "N": 39, "O": 21, "Si": 28, "Zr": 5}, "density_g_per_cm3": 3.343, "youngs_modulus_gpa": 194.328, "mean_coordination": 4.238, "mean_bond_length_angstrom": 1.827, "formation_energy_ev_per_atom": -1.817, "static_dielectric_constant": 9.38, "refractive_index": 1.997, "tauc_gap_ev": 3.926, "bulk_modulus_gpa": 144.89, "shear_modulus_gpa": 76.12, "electronic_dielectric_constant": 3.858, "hse06_gap_between_levels_at_gamma_ev": 3.622, "failures": [], "structure_from_the_learned_potential": {"cubic_cell_side_angstrom": 10.567, "positions_angstrom": {"Al": [[2.207, 7.43, 1.639], [5.511, 5.132, 0.596], [7.631, 5.681, 2.124], [9.691, 3.805, 3.712], [1.78, 2.333, 7.52], [10.292, 2.784, 5.984], [2.256, 0.346, 2.061], [2.386, 4.986, 10.286], [4.477, 9.31, 0.334]], "N": [[5.65, 10.027, 5.426], [4.651, 2.768, 5.18], [2.797, 2.482, 9.097], [1.169, 1.278, 0.565], [1.298, 0.508, 8.451], [5.361, 2.139, 10.401], [10.136, 4.452, 5.343], [9.232, 5.349, 2.912], [5.765, 8.644, 3.083], [10.002, 3.321, 10.487], [3.673, 8.177, 4.956], [3.175, 6.491, 7.524], [0.424, 7.553, 2.217], [8.371, 7.717, 2.174], [5.557, 0.958, 3.204], [8.731, 10.074, 6.195], [4.338, 5.51, 5.107], [3.726, 6.703, 2.593], [9.852, 7.48, 4.89], [8.05, 1.916, 1.491], [10.458, 2.681, 7.832], [6.401, 9.414, 0.619], [7.989, 2.282, 9.326], [3.186, 9.172, 1.943], [2.466, 3.923, 6.657], [7.915, 10.494, 3.758], [0.97, 9.668, 5.972], [5.582, 7.634, 6.898], [4.667, 4.241, 2.196], [5.406, 2.64, 7.962], [2.182, 6.838, 10.362], [3.248, 1.893, 2.557], [1.957, 4.027, 1.182], [9.31, 2.011, 4.63], [4.598, 7.906, 9.553], [3.195, 0.313, 4.722], [1.103, 4.973, 8.899], [6.375, 0.059, 8.635], [7.162, 4.303, 0.853]], "O": [[3.407, 9.87, 7.152], [8.95, 4.943, 8.591], [9.683, 7.682, 10.376], [4.208, 4.614, 9.924], [8.773, 10.112, 9.606], [6.279, 6.716, 1.026], [10.553, 2.764, 2.507], [7.212, 8.223, 8.828], [8.385, 6.238, 6.608], [7.052, 1.584, 6.07], [1.813, 8.484, 8.529], [6.993, 4.099, 6.551], [0.602, 6.227, 6.844], [9.828, 9.918, 1.364], [1.248, 1.753, 5.786], [3.402, 10.534, 10.262], [0.932, 0.283, 3.382], [9.94, 8.277, 7.547], [6.41, 5.782, 3.411], [2.55, 4.014, 3.908], [6.475, 5.763, 8.615]], "Si": [[4.811, 5.59, 3.373], [0.699, 2.911, 1.057], [1.803, 9.78, 7.489], [1.907, 5.322, 7.353], [10.242, 3.98, 8.883], [9.833, 6.009, 5.832], [7.225, 9.641, 9.733], [3.086, 7.437, 9.013], [7.623, 5.187, 7.573], [6.413, 1.702, 9.051], [4.014, 9.703, 5.635], [4.068, 8.243, 3.221], [3.052, 3.571, 2.401], [9.973, 8.883, 6.025], [1.501, 0.368, 4.911], [9.77, 8.324, 1.295], [6.735, 8.169, 1.749], [2.288, 1.016, 9.803], [5.977, 2.794, 6.362], [9.717, 6.952, 3.235], [4.236, 6.932, 6.086], [6.268, 10.127, 3.808], [8.249, 0.834, 5.194], [4.379, 3.013, 9.288], [4.182, 1.515, 3.99], [8.235, 3.097, 0.265], [5.857, 7.307, 8.531], [3.457, 4.051, 5.288]], "Zr": [[9.374, 0.852, 2.638], [9.865, 1.137, 9.428], [5.979, 2.393, 1.758], [6.838, 9.469, 6.944], [0.187, 7.113, 8.907]]}}, "structure_relaxed_by_dft": {"cubic_cell_side_angstrom": 10.555, "positions_angstrom": {"Al": [[2.202, 7.428, 1.637], [5.512, 5.129, 0.588], [7.622, 5.668, 2.116], [9.682, 3.802, 3.704], [1.773, 2.318, 7.512], [10.283, 2.79, 5.974], [2.249, 0.351, 2.056], [2.386, 4.98, 10.274], [4.476, 9.298, 0.335]], "N": [[5.669, 10.011, 5.452], [4.65, 2.772, 5.166], [2.792, 2.48, 9.087], [1.19, 1.277, 0.571], [1.292, 0.504, 8.447], [5.361, 2.127, 10.379], [10.125, 4.458, 5.335], [9.225, 5.345, 2.898], [5.756, 8.634, 3.091], [9.992, 3.302, 10.472], [3.679, 8.171, 4.961], [3.171, 6.483, 7.522], [0.421, 7.56, 2.211], [8.365, 7.732, 2.177], [5.564, 0.949, 3.212], [8.736, 10.078, 6.19], [4.314, 5.504, 5.095], [3.709, 6.704, 2.597], [9.836, 7.474, 4.88], [8.017, 1.911, 1.488], [10.445, 2.671, 7.819], [6.393, 9.411, 0.623], [7.983, 2.27, 9.31], [3.176, 9.169, 1.944], [2.456, 3.911, 6.652], [7.924, 10.479, 3.76], [0.984, 9.649, 5.961], [5.576, 7.603, 6.898], [4.652, 4.247, 2.177], [5.395, 2.635, 7.943], [2.17, 6.831, 10.353], [3.262, 1.887, 2.551], [1.954, 4.021, 1.178], [9.306, 2.023, 4.611], [4.585, 7.895, 9.551], [3.207, 0.307, 4.728], [1.102, 4.956, 8.891], [6.365, 0.046, 8.6], [7.154, 4.301, 0.846]], "O": [[3.407, 9.851, 7.167], [8.946, 4.945, 8.581], [9.649, 7.682, 10.358], [4.206, 4.609, 9.917], [8.758, 10.1, 9.568], [6.274, 6.709, 1.033], [10.527, 2.756, 2.495], [7.196, 8.198, 8.835], [8.371, 6.251, 6.608], [7.057, 1.615, 6.046], [1.787, 8.468, 8.527], [6.966, 4.123, 6.54], [0.6, 6.227, 6.841], [9.832, 9.93, 1.324], [1.245, 1.746, 5.78], [3.404, 10.51, 10.236], [0.936, 0.288, 3.379], [9.922, 8.281, 7.533], [6.402, 5.764, 3.406], [2.541, 4.0, 3.902], [6.466, 5.747, 8.632]], "Si": [[4.798, 5.588, 3.365], [0.702, 2.902, 1.052], [1.797, 9.765, 7.488], [1.903, 5.313, 7.347], [10.23, 3.967, 8.87], [9.819, 6.011, 5.826], [7.206, 9.632, 9.717], [3.074, 7.429, 9.007], [7.611, 5.194, 7.571], [6.408, 1.689, 9.021], [4.028, 9.69, 5.654], [4.057, 8.244, 3.228], [3.049, 3.564, 2.395], [9.968, 8.879, 6.006], [1.512, 0.362, 4.907], [9.757, 8.329, 1.286], [6.727, 8.163, 1.754], [2.295, 1.01, 9.789], [5.969, 2.804, 6.347], [9.702, 6.946, 3.222], [4.228, 6.918, 6.082], [6.275, 10.11, 3.824], [8.252, 0.846, 5.19], [4.376, 3.005, 9.272], [4.185, 1.507, 3.994], [8.217, 3.091, 0.261], [5.836, 7.284, 8.536], [3.446, 4.043, 5.284]], "Zr": [[9.36, 0.85, 2.629], [9.866, 1.125, 9.428], [5.953, 2.384, 1.762], [6.868, 9.407, 6.941], [0.161, 7.1, 8.892]]}}, "run_times": ["melt and quench on the learned potential PET-MAD-S 1.6 (with VASP's single points, to correct its pressure), 6 runs (100 to 102 atoms): 4,531 to 6,334 s each on 4 vCPUs (AMD EPYC, Intel Xeon).", "r²SCAN+rVV10 relaxation in VASP, 6 runs (100 to 102 atoms): 174 to 436 s each on 16 vCPUs (AMD EPYC, Intel Xeon).", "r²SCAN response to a field in VASP, 4 runs (100 to 102 atoms): 1,120 to 1,624 s each on 16 vCPUs (AMD EPYC).", "r²SCAN+rVV10 force constants in VASP, 4 runs (100 to 102 atoms): 432 to 769 s each on 16 vCPUs (AMD EPYC, Intel Xeon).", "r²SCAN+rVV10 elastic constants in VASP, 6 runs (100 to 102 atoms): 630 to 1,238 s each on 16 vCPUs (AMD EPYC).", "HSE06 levels in VASP, 4 runs (100 to 102 atoms): 115 to 251 s each on 16 vCPUs (AMD EPYC, Intel Xeon).", "r²SCAN optical spectrum in VASP, 4 runs (100 to 102 atoms): 412 to 725 s each on 16 vCPUs (AMD EPYC, Intel Xeon)."]}